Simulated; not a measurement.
{"formula": "Sr2CaAlSi2", "space_group": "Ibam", "property": "relaxed structure and formation energy", "method": {"name": "r²SCAN", "program": "dft", "known_error": "On alloys and other crystals with few anions or none in our tests, it missed measured formation enthalpies by 0.05 eV per atom and volumes by 1.5% on average. Its competing phases and elements may have used any of our builds. Put on one zero, their energies agreed within 0.13 meV per atom in nine of ten, but about one magnetic run in fifty ended in another state."}, "notes": ["The hull is built from a list of measured and predicted phases of these elements, in the same method. Most of those were relaxed by a learned potential and then loosely by DFT, which in a few left the potential's cell as it was.", "The states at the Fermi level are averaged over about 0.1 eV.", "The formation energy is relative to fcc Sr (ferromagnetic in r²SCAN, unlike the real metal; the moments lower that metal by about 8 meV per Sr atom), fcc Ca, fcc Al and diamond Si.", "Our list of phases has no other structure of this formula, so none was compared."], "caution": "Some of these results are doubtful; see the notes after them.", "structure": {"cell": {"a": 7.472, "b": 13.761, "c": 6.649}, "sites": [["Sr", "8j", 0.1773, 0.3188, 0], ["Ca", "4a", 0, 0, 0.25], ["Al", "4b", 0.5, 0, 0.25], ["Si", "8j", 0.209, 0.5916, 0]], "relaxed_in": "r²SCAN", "before_relaxation": {"source": "a calculated one from the Alexandria database", "space_group": "Ibam", "cell": {"a": 7.435, "b": 13.846, "c": 6.672}, "sites": [["Sr", "8j", 0.1777, 0.3195, 0], ["Ca", "4a", 0, 0, 0.25], ["Al", "4b", 0.5, 0, 0.25], ["Si", "8j", 0.2109, 0.5936, 0]]}}, "values": {"formation_energy_eV_per_atom": -0.398, "energy_above_hull_meV_per_atom": 122, "cohesive_energy_eV_per_atom": 3.5, "band_gap_eV": 0.0, "states_at_fermi_level_per_eV_per_atom": 0.4, "unenhanced_sommerfeld_coefficient_mJ_per_K2_per_mol_of_atoms": 0.93, "density_g_per_cm3": 2.9, "volume_Å3_per_atom": 28.48, "magnetic_order": "ferromagnetic", "kind_of_order_is_decided_in_this_method": false, "net_moment_μB_per_formula_unit": 0.71, "dimensions_of_bonding": 3, "is_polar": false, "nearest_neighbours_Å": {"Al–Si": 2.61, "Ca–Si": 3.01, "Sr–Si": 3.14}, "neighbours": {"Sr": "5 Si at 3.14 to 3.76 Å, 2 Al at 3.28 Å, 2 Ca at 3.85 Å and 2 Sr at 3.98 Å", "Ca": "4 Si at 3.01 Å, 2 Ca at 3.32 Å, 2 Al at 3.74 Å and 4 Sr at 3.85 Å", "Al": "4 Si at 2.61 Å and 4 Sr at 3.28 Å", "Si": "2 Al at 2.61 Å (79° apart), 2 Ca at 3.01 Å and 4 Sr (1 at 3.14, 1 at 3.24 and 2 at 3.55 Å) [1 more Sr at 3.76 Å]"}, "shortest_distances_of_other_pairs_Å": {"Al–Al": 3.32}, "lowest_mixture_of_other_formulas": [{"formula": "Sr3Al2Si2", "space_group": "Immm", "share_of_atoms": 0.583, "formation_energy_eV_per_atom": -0.483, "structure_is_from": "the Materials Project"}, {"formula": "SrCaSi", "space_group": "Pnma", "share_of_atoms": 0.25, "formation_energy_eV_per_atom": -0.547, "structure_is_from": "the Materials Project"}, {"formula": "CaSi", "space_group": "Cmcm", "share_of_atoms": 0.167, "formation_energy_eV_per_atom": -0.609, "structure_is_from": "the Materials Project"}], "energy_above_that_mixture_meV_per_atom": 122}, "notes_on_the_results": {"notes": ["DFT reaches this structure both by itself and after a learned potential has taken the relaxation's first steps. No distortion of lower symmetry was looked for, except any that an order of spins or orbitals brings, so the crystal may be unstable against one.", "The magnetic order is undecided, since a rougher run with opposed spins, which are slight within the atomic spheres, ended near or below parallel spins and wasn't followed up. DFT often gives a metal weak moments that the real one lacks, so this one's may not be real."]}, "run_times": {"relaxation_and_ground_state": ["The learned potential PET-MAD, first guess at the structure, which DFT may not use (12 atoms): 8 s on 4 vCPUs (AMD EPYC).", "r²SCAN single point, 3 runs (12 atoms): from 11 s (120 k-points, light settings) to 25 s (32 k-points, spin-polarised) on 4 vCPUs (Intel Xeon), summing to 53 s.", "r²SCAN single point, 9 runs: from 6 s (12 atoms, 120 k-points, spin-polarised, light settings) to 29 s (24 atoms, 60 k-points, spin-polarised, light settings) on 16 vCPUs (Intel Xeon), summing to 2.5 min.", "r²SCAN relaxation, 3 runs (12 atoms): from 7 s (135 k-points, 5 steps) to 26 s (128 k-points, spin-polarised, 6 steps) on 16 vCPUs (Intel Xeon), summing to 45 s.", "r²SCAN single point with band energies (12 atoms, 256 k-points, bands at 115 k-points, spin-polarised): 35 s on 16 vCPUs (Intel Xeon).", "Together these used 65 vCPU-minutes."]}}